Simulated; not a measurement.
{"formula": "BaCuP", "space_group": "P6_3/mmc", "property": "surface energy and work function", "of": {"face": "(0 0 0 1)", "termination": "half a plane of Ba, with CuP at 2.30 Å beneath it as cut"}, "method": {"name": "r²SCAN on a slab", "program": "dft", "known_error": "In our r²SCAN tests, work functions were 0.2 eV too low on average and up to 0.7 (37 faces of 16 crystals), and five elements' mean surface energies within 21% of measurement; compounds' are untested."}, "notes": ["Those differ slightly, which adds to the error of any difference between the runs, and can by itself fail a check.", "The surface stress is rough: in our test on one face of a metal, it went from 0.8 to 1.9 N/m with the mesh and the thickness.", "The cut leaves half of one plane on each side, and a face that ends in a whole plane can have very different values.", "The cut breaks 19.7 Ba–Cu (3.34 Å) and 19.7 Ba–P (3.34 Å) bonds per nm², for the two new faces together.", "The slab is bare and stoichiometric. A learned potential (PET-OMat) chose its cut and starting positions, from which r²SCAN relaxed it. A reconstruction may have been missed, and no other thickness was tried."], "caution": "The crystal's structure or ground state is in some doubt; see the notes after the results.", "structure": {"cell": {"a": 4.189, "c": 9.21}, "sites": [["Ba", "2a", 0, 0, 0], ["Cu", "2c", "1/3", "2/3", 0.25], ["P", "2d", "1/3", "2/3", 0.75]], "relaxed_in": "r²SCAN", "starting_structure": "a calculated one from the Materials Project", "slab": {"atoms": 24, "thickness_A": 18.4, "surface_cell": {"a": 4.19, "b": 7.26, "gamma": 90.0}}}, "values": {"surface_energy_J_per_m2": 0.93, "work_function_eV": 1.69, "tensile_surface_stress_averaged_over_directions_N_per_m": 0.8, "outer_atoms_move_out_from_slab_middle_A": {"Ba": -0.36}}, "ground_state": {"method": "r²SCAN", "program": "dft", "energy_above_hull_meV_per_atom": 0, "magnetic_order": "none"}, "notes_on_the_results": {"notes": ["The remaining notes are on the crystal's structure and ground state.", "Learned potentials relaxed some other structures of this formula and put them higher, and DFT didn't calculate them, so one may still be lower."]}, "run_times": {"this_property": ["The learned potential PET-OMat, first guess at the structure, which DFT may not use (6 atoms): 11 s on 4 vCPUs (Intel Xeon).", "The learned potential PET-OMat, screening and relaxations of candidate slabs, 3 runs (at most 112 atoms): from 21 s (1 face) to 2.3 min (13 faces) on 16 vCPUs (Intel Xeon), summing to 3.1 min.", "r²SCAN relaxation in a fixed cell, 3 runs (cell with vacuum): from 29 s (24 atoms, 45 k-points, 5 steps) to 61 s (24 atoms, 36 k-points, 5 steps) on 16 vCPUs (AMD EPYC), summing to 2.4 min.", "r²SCAN single point, 3 runs: from 24 s (12 atoms, 832 k-points) to 65 s (24 atoms, 78 k-points, cell with vacuum) on 16 vCPUs (AMD EPYC), summing to 2.1 min.", "r²SCAN single point, 2 runs (6 atoms): 56 s (1,404 k-points) and 87 s (1,495 k-points) on 4 vCPUs (AMD EPYC).", "r²SCAN single point (24 atoms, 104 k-points, cell with vacuum): 80 s on 16 vCPUs (AMD EPYC).", "r²SCAN single point with band energies (24 atoms, 78 k-points, bands at 21 k-points, cell with vacuum): 82 s on 16 vCPUs (AMD EPYC).", "Together these used 2.9 vCPU-hours.", "These runs were for 3 cuts of its faces together."]}}